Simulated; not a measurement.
{"material": "Hf₅Sn₃ on Si(110)", "family": "metallic compounds on silicon and germanium", "design": {"semiconductor": "Si", "face": "(110)", "contact": "Hf5Sn3"}, "name": "Hf₅Sn₃ on Si(110)", "semiconductor": "Si", "semiconductor_face": "(110)", "contact": "Hf5Sn3", "contact_structure": "relaxed from COD 1523285", "contact_space_group": "P6_3/mcm", "spin": "none, so any magnetic order is left out", "terminating_element": null, "segregated_element": null, "method": "Periodic cells of alternating semiconductor and contact, each with two interfaces and its own orientation of the contact, which takes the strain. The learned potential PET-MAD chose each cell's endings and arrangement. Our DFT code then relaxed all but the semiconductor's middle in r²SCAN (PAW, 480 eV). A barrier joins r²SCAN's Fermi level to the bulk's HSE06 band edges through the electrostatic potential in that middle, with spin–orbit coupling in the valence edge. It and the interface energy are means of the cell's two interfaces. The interface energy is against the bulk semiconductor and the strained contact, whose strain energy is the learned potential's, at the chemical potentials given, which are in the middle of any range that is left free, and against the pure element for any added atoms. That with no reservoir has each cell at the potentials that favour it least, of those that the two crystals allow. A relaxation has settled once its forces are under 0.12 eV/Å and the next step promises under 0.03 eV, or once they are under 0.35 eV/Å and two steps have gained under 0.03 eV.", "check_against_measurements": {"summary": "This method failed its comparison with measurements on such contacts. Against published barriers of 12 compound contacts on Si and Ge, half of them sputtered nitrides and most with one reading, it was 0.30 eV off (root mean square). The difference between two contacts was 0.36 eV off, which is worse than the 0.26 eV of predicting none, and had the right sign in only 7 of 18 pairs that differ by 0.2 eV or more. Three of the nitrides, including the worst miss, had an amorphous layer at the interface, which the calculation lacks, but it fails without them too. SiGe and interface energies are unchecked. So these values are this method's, and aren't known to be a real contact's.", "properties": {}}, "notes": ["every interface is clean and at 0 K; the search lets the outer 3 to 4 Å of each crystal mix, which for a reactive metal can take up most or all of the contact, as that may be only 11 Å thick", "the search is short and can miss the lowest arrangement, and the barriers have no image lowering or band bending", "the k-mesh is shifted to leave out the zone's centre, so states at a band's very edge aren't sampled; a negative barrier means that the Fermi level lies in the band, and its size is rough", "VASP supplied the band edges' small steps from the k-mesh to the true extrema, and the spin–orbit shift"], "caution": "Some of these results are doubtful; see the notes after them.", "electron_barrier_eV": 0.35, "hole_barrier_eV": 0.77, "hse06_band_gap_eV": 1.12, "interface_energy_J_per_m2": 0.31, "interface_energy_with_no_reservoir_J_per_m2": 0.65, "values_are": "means over the cells", "cells_without_a_result": 0, "barrier_standard_error_eV": 0.14, "barrier_standard_error_is": "from the 0.14 eV by which such a contact's cells usually scatter", "chemical_potentials_against_the_elements_eV": {"Si": 0.0, "Hf": -0.38, "Sn": -0.64}, "cells": [{"contact_face": "(11-20)", "contact_strains_percent": [5.7, -4.6], "area_angstrom2": 83.7, "formula": "Hf39Si108Sn18", "electron_barrier_eV": 0.35, "hole_barrier_eV": 0.77, "interface_energy_J_per_m2": 0.31, "rough_electron_barriers_at_the_semiconductors_upper_and_lower_faces_from_the_field_in_its_middle_eV": [0.43, 0.26], "k_mesh": [6, 2, 1], "largest_force_eV_per_angstrom": 0.065, "relaxation_settled": true, "thickest_mixed_layer_angstrom": 3.1, "contact_atoms": 57, "contact_atoms_over_3.6_angstrom_from_the_semiconductors": 29, "structure_from_the_learned_potential": {"lattice_angstrom": [[0.0, 5.44, 0.0], [-15.386, 0.0, 0.0], [-5.713, -1.53, 39.943]], "species": ["Hf", "Sn", "Sn", "Hf", "Hf", "Sn", "Si", "Hf", "Si", "Hf", "Si", "Hf", "Hf", "Hf", "Hf", "Si", "Si", "Si", "Si", "Hf", "Si", "Si", "Si", "Si", "Si", "Si", "Si", "Si", "Si", "Si", "Si", "Si", "Si", "Si", "Si", "Si", "Si", "Si", "Si", "Si", "Si", "Si", "Si", "Si", "Si", "Si", "Si", "Si", "Si", "Si", "Si", "Si", "Si", "Si", "Si", "Si", "Si", "Si", "Si", "Si", "Si", "Si", "Si", "Si", "Si", "Si", "Si", "Si", "Si", "Si", "Si", "Si", "Si", "Si", "Si", "Si", "Si", "Si", "Si", "Si", "Si", "Si", "Si", "Si", "Si", "Si", "Si", "Si", "Si", "Si", "Si", "Si", "Si", "Si", "Si", "Si", "Si", "Si", "Si", "Si", "Si", "Si", "Si", "Si", "Si", "Si", "Si", "Si", "Si", "Si", "Si", "Si", "Si", "Si", "Si", "Si", "Hf", "Si", "Si", "Hf", "Si", "Si", "Hf", "Hf", "Si", "Hf", "Hf", "Sn", "Hf", "Hf", "Sn", "Sn", "Hf", "Hf", "Sn", "Sn", "Hf", "Hf", "Sn", "Hf", "Hf", "Hf", "Hf", "Sn", "Hf", "Hf", "Sn", "Sn", "Hf", "Hf", "Sn", "Sn", "Hf", "Hf", "Sn", "Hf", "Hf", "Hf", "Hf", "Sn", "Hf", "Hf", "Sn", "Sn", "Hf"], "cartesian_positions_angstrom": [[-15.235, 4.404, -16.975], [-2.835, 4.408, -16.665], [-12.177, 4.247, -16.499], [-13.433, 1.57, -16.137], [-1.82, 1.782, -16.032], [-7.08, 4.499, -15.935], [-9.339, 2.873, -15.772], [-9.699, 0.139, -15.184], [-4.176, 0.473, -14.972], [-4.739, 3.143, -14.536], [-0.043, 0.572, -14.689], [-14.064, 3.919, -14.049], [-1.97, 4.395, -13.815], [-11.195, 2.727, -13.795], [-7.765, 2.743, -13.632], [-2.706, 1.615, -13.384], [-11.616, 5.387, -13.396], [-13.542, 1.225, -13.362], [-7.788, 0.107, -13.34], [-5.222, 0.396, -12.62], [-5.725, 2.915, -11.722], [-0.035, 4.108, -11.656], [-9.56, 2.625, -11.567], [-3.635, 4.018, -11.547], [-13.455, 2.713, -11.501], [-1.817, 2.606, -11.436], [-11.462, 4.06, -11.403], [-7.73, 4.205, -11.386], [-5.755, 1.439, -9.747], [0.016, 5.39, -9.658], [-3.842, 0.044, -9.684], [-13.475, 1.329, -9.602], [-9.616, 1.372, -9.589], [-1.884, 1.306, -9.536], [-11.529, 5.449, -9.548], [-7.675, 0.081, -9.5], [-5.748, 2.732, -7.745], [-3.852, 4.106, -7.743], [-13.462, 2.705, -7.683], [-15.37, 4.072, -7.702], [-9.612, 2.736, -7.674], [-1.921, 2.74, -7.684], [-7.674, 4.078, -7.656], [-11.543, 4.07, -7.65], [-13.466, 1.354, -5.761], [-9.609, 1.358, -5.765], [-5.755, 1.37, -5.797], [-1.927, 1.366, -5.769], [-11.541, 0.008, -5.752], [-7.677, 0.01, -5.753], [-3.846, -0.001, -5.787], [-0.004, 0.001, -5.778], [-11.539, 4.08, -3.846], [-7.693, 4.08, -3.846], [-3.846, 4.08, -3.846], [0.0, 4.08, -3.846], [-9.616, 2.72, -3.846], [-5.77, 2.72, -3.846], [-1.923, 2.72, -3.846], [-13.462, 2.72, -3.846], [-9.616, 1.36, -1.923], [-5.77, 1.36, -1.923], [-1.923, 1.36, -1.923], [-13.462, 1.36, -1.923], [-7.693, 0.0, -1.923], [-3.846, 0.0, -1.923], [0.0, 0.0, -1.923], [-11.539, 0.0, -1.923], [-7.693, 4.08, 0.0], [-3.846, 4.08, 0.0], [0.0, 4.08, 0.0], [-11.539, 4.08, 0.0], [-5.77, 2.72, 0.0], [-1.923, 2.72, 0.0], [-13.462, 2.72, 0.0], [-9.616, 2.72, 0.0], [-5.77, 1.36, 1.923], [-1.923, 1.36, 1.923], [-13.462, 1.36, 1.923], [-9.616, 1.36, 1.923], [-3.846, 0.0, 1.923], [0.0, 0.0, 1.923], [-11.539, 0.0, 1.923], [-7.693, 0.0, 1.923], [-3.846, 4.08, 3.846], [0.0, 4.08, 3.846], [-11.539, 4.08, 3.846], [-7.693, 4.08, 3.846], [-1.923, 2.72, 3.846], [-13.462, 2.72, 3.846], [-9.616, 2.72, 3.846], [-5.77, 2.72, 3.846], [-1.986, 1.338, 5.735], [-13.477, 1.34, 5.756], [-9.562, 1.361, 5.772], [-5.757, 1.406, 5.85], [-0.039, 0.029, 5.726], [-11.522, 0.044, 5.685], [-7.65, -0.009, 5.831], [-3.88, -0.029, 5.824], [-11.551, 3.978, 7.456], [-0.054, 4.016, 7.537], [-1.953, 2.67, 7.644], [-9.548, 2.733, 7.696], [-5.733, 2.741, 7.861], [-13.533, 2.666, 7.679], [-7.642, 4.134, 7.839], [-3.815, 4.126, 7.838], [-11.59, 0.206, 9.049], [-9.483, 1.302, 9.581], [-1.793, 1.377, 9.603], [-0.389, 4.938, 9.633], [-13.621, 0.201, 10.211], [-5.664, 1.443, 9.863], [-7.5, 5.317, 9.92], [-3.78, -0.043, 9.907], [-12.355, 2.888, 10.061], [-9.995, 3.015, 11.169], [-1.104, 3.152, 11.09], [-11.062, 0.159, 11.612], [-5.619, 2.976, 11.778], [-13.393, 1.503, 12.192], [-8.009, 1.487, 12.083], [-3.178, 1.578, 12.066], [-13.374, 4.231, 12.202], [-7.993, 4.213, 12.423], [-3.245, 4.264, 12.394], [-5.593, 0.267, 13.346], [-11.357, 2.847, 13.512], [-15.256, 2.883, 13.526], [-1.051, 0.181, 13.9], [-10.002, 0.15, 14.161], [-13.221, 0.134, 14.486], [-5.602, 2.935, 14.769], [-8.58, 2.824, 14.949], [-2.636, 2.829, 14.907], [-3.75, 0.125, 15.592], [-7.347, 0.124, 15.632], [-13.297, 2.852, 15.824], [-10.763, 4.215, 16.594], [-0.472, 1.482, 16.536], [-10.758, 1.491, 16.602], [-0.47, 4.217, 16.527], [-13.292, 0.131, 17.526], [-7.477, 2.839, 17.623], [-3.716, 2.815, 17.607], [-2.569, 0.099, 18.21], [-8.62, 0.124, 18.209], [-5.588, 0.1, 18.387], [-13.26, 2.849, 19.039], [-0.971, 2.828, 19.114], [-10.201, 2.868, 19.089], [-15.229, 0.108, 19.657], [-11.319, 0.149, 19.74], [-5.617, 2.825, 19.862], [-3.137, 4.144, 20.77], [-8.154, 1.509, 20.753], [-3.064, 1.438, 20.792], [-8.161, 4.233, 20.78], [-5.639, 0.14, 21.562], [-15.101, 2.728, 21.752], [-11.261, 2.888, 21.677], [-10.274, 0.206, 22.491], [-0.993, -0.035, 22.298], [-13.343, 0.103, 22.314]]}, "structure_relaxed_in_r2scan": {"lattice_angstrom": [[0.0, 5.44, 0.0], [-15.386, 0.0, 0.0], [-5.745, -1.548, 39.941]], "species": ["Hf", "Sn", "Sn", "Hf", "Hf", "Sn", "Si", "Hf", "Si", "Hf", "Si", "Hf", "Hf", "Hf", "Hf", "Si", "Si", "Si", "Si", "Hf", "Si", "Si", "Si", "Si", "Si", "Si", "Si", "Si", "Si", "Si", "Si", "Si", "Si", "Si", "Si", "Si", "Si", "Si", "Si", "Si", "Si", "Si", "Si", "Si", "Si", "Si", "Si", "Si", "Si", "Si", "Si", "Si", "Si", "Si", "Si", "Si", "Si", "Si", "Si", "Si", "Si", "Si", "Si", "Si", "Si", "Si", "Si", "Si", "Si", "Si", "Si", "Si", "Si", "Si", "Si", "Si", "Si", "Si", "Si", "Si", "Si", "Si", "Si", "Si", "Si", "Si", "Si", "Si", "Si", "Si", "Si", "Si", "Si", "Si", "Si", "Si", "Si", "Si", "Si", "Si", "Si", "Si", "Si", "Si", "Si", "Si", "Si", "Si", "Si", "Si", "Si", "Si", "Si", "Si", "Si", "Si", "Hf", "Si", "Si", "Hf", "Si", "Si", "Hf", "Hf", "Si", "Hf", "Hf", "Sn", "Hf", "Hf", "Sn", "Sn", "Hf", "Hf", "Sn", "Sn", "Hf", "Hf", "Sn", "Hf", "Hf", "Hf", "Hf", "Sn", "Hf", "Hf", "Sn", "Sn", "Hf", "Hf", "Sn", "Sn", "Hf", "Hf", "Sn", "Hf", "Hf", "Hf", "Hf", "Sn", "Hf", "Hf", "Sn", "Sn", "Hf"], "cartesian_positions_angstrom": [[-15.19, 4.442, -16.983], [-2.756, 4.422, -16.692], [-12.19, 4.296, -16.539], [-13.402, 1.617, -16.169], [-1.831, 1.796, -16.072], [-7.142, 4.494, -16.001], [-9.354, 2.916, -15.792], [-9.723, 0.191, -15.209], [-4.213, 0.431, -15.087], [-4.759, 3.107, -14.706], [-0.042, 0.618, -14.679], [-14.049, 3.92, -14.067], [-1.989, 4.416, -13.823], [-11.22, 2.716, -13.789], [-7.766, 2.742, -13.664], [-2.758, 1.643, -13.443], [-11.603, 5.367, -13.382], [-13.55, 1.191, -13.396], [-7.868, 0.115, -13.285], [-5.231, 0.355, -12.734], [-5.675, 2.854, -11.776], [-0.036, 4.05, -11.664], [-9.537, 2.623, -11.589], [-3.667, 4.051, -11.507], [-13.456, 2.671, -11.524], [-1.859, 2.606, -11.47], [-11.448, 4.05, -11.399], [-7.685, 4.147, -11.372], [-5.76, 1.468, -9.736], [0.008, 5.368, -9.69], [-3.866, 0.035, -9.64], [-13.477, 1.314, -9.608], [-9.61, 1.362, -9.625], [-1.902, 1.289, -9.568], [-11.529, 5.44, -9.542], [-7.656, 0.077, -9.52], [-5.756, 2.731, -7.725], [-3.854, 4.099, -7.713], [-13.466, 2.7, -7.694], [-15.376, 4.069, -7.72], [-9.607, 2.725, -7.697], [-1.92, 2.726, -7.705], [-7.676, 4.086, -7.658], [-11.542, 4.061, -7.653], [-13.467, 1.351, -5.766], [-9.611, 1.362, -5.772], [-5.76, 1.366, -5.789], [-1.924, 1.367, -5.776], [-11.538, 0.003, -5.755], [-7.684, 0.009, -5.75], [-3.842, -0.001, -5.775], [-0.004, -0.006, -5.787], [-11.539, 4.08, -3.846], [-7.693, 4.08, -3.846], [-3.846, 4.08, -3.846], [0.0, 4.08, -3.846], [-9.616, 2.72, -3.846], [-5.77, 2.72, -3.846], [-1.923, 2.72, -3.846], [-13.462, 2.72, -3.846], [-9.616, 1.36, -1.923], [-5.77, 1.36, -1.923], [-1.923, 1.36, -1.923], [-13.462, 1.36, -1.923], [-7.693, 0.0, -1.923], [-3.846, 0.0, -1.923], [0.0, 0.0, -1.923], [-11.539, 0.0, -1.923], [-7.693, 4.08, 0.0], [-3.846, 4.08, 0.0], [0.0, 4.08, 0.0], [-11.539, 4.08, 0.0], [-5.77, 2.72, 0.0], [-1.923, 2.72, 0.0], [-13.462, 2.72, 0.0], [-9.616, 2.72, 0.0], [-5.77, 1.36, 1.923], [-1.923, 1.36, 1.923], [-13.462, 1.36, 1.923], [-9.616, 1.36, 1.923], [-3.846, 0.0, 1.923], [0.0, 0.0, 1.923], [-11.539, 0.0, 1.923], [-7.693, 0.0, 1.923], [-3.846, 4.08, 3.846], [0.0, 4.08, 3.846], [-11.539, 4.08, 3.846], [-7.693, 4.08, 3.846], [-1.923, 2.72, 3.846], [-13.462, 2.72, 3.846], [-9.616, 2.72, 3.846], [-5.77, 2.72, 3.846], [-1.983, 1.34, 5.731], [-13.475, 1.346, 5.766], [-9.562, 1.368, 5.793], [-5.755, 1.403, 5.847], [-0.037, 0.036, 5.715], [-11.517, 0.045, 5.687], [-7.653, -0.015, 5.843], [-3.877, -0.028, 5.82], [-11.57, 3.967, 7.439], [-0.048, 4.023, 7.522], [-1.953, 2.682, 7.635], [-9.57, 2.713, 7.752], [-5.723, 2.727, 7.862], [-13.565, 2.654, 7.695], [-7.642, 4.132, 7.868], [-3.81, 4.134, 7.836], [-11.516, 0.226, 9.021], [-9.4, 1.289, 9.658], [-1.756, 1.397, 9.596], [-0.34, 4.955, 9.625], [-13.577, 0.207, 10.182], [-5.586, 1.415, 9.857], [-7.371, 5.268, 9.973], [-3.718, -0.107, 9.946], [-12.239, 2.88, 9.995], [-9.946, 3.03, 11.188], [-1.094, 3.171, 11.075], [-11.098, 0.186, 11.588], [-5.584, 2.999, 11.689], [-13.42, 1.578, 12.154], [-8.004, 1.496, 12.082], [-3.159, 1.589, 12.071], [-13.367, 4.147, 12.153], [-7.939, 4.231, 12.429], [-3.213, 4.271, 12.418], [-5.569, 0.293, 13.282], [-11.301, 2.854, 13.502], [-15.33, 2.883, 13.551], [-1.04, 0.191, 13.891], [-10.013, 0.152, 14.129], [-13.276, 0.121, 14.434], [-5.593, 2.944, 14.614], [-8.556, 2.819, 14.938], [-2.661, 2.805, 14.921], [-3.777, 0.112, 15.564], [-7.321, 0.122, 15.584], [-13.304, 2.846, 15.767], [-10.778, 4.213, 16.546], [-0.469, 1.482, 16.529], [-10.765, 1.49, 16.582], [-0.495, 4.215, 16.492], [-13.309, 0.12, 17.477], [-7.459, 2.841, 17.611], [-3.748, 2.829, 17.61], [-2.605, 0.106, 18.186], [-8.596, 0.123, 18.156], [-5.598, 0.14, 18.447], [-13.277, 2.841, 18.97], [-0.957, 2.85, 19.092], [-10.237, 2.883, 19.059], [-15.229, 0.132, 19.621], [-11.34, 0.159, 19.652], [-5.623, 2.85, 19.859], [-3.152, 4.164, 20.763], [-8.16, 1.522, 20.691], [-3.065, 1.455, 20.756], [-8.17, 4.245, 20.757], [-5.652, 0.161, 21.557], [-15.14, 2.773, 21.738], [-11.235, 2.911, 21.691], [-10.324, 0.225, 22.381], [-0.986, 0.011, 22.244], [-13.356, 0.145, 22.299]]}}], "notes_on_the_results": {"notes": ["in its cell the two crystals have mixed, so the interface isn't abrupt: the barrier there is that of the mixed layer found, and not of the contact's own crystal and face, and the interface energy includes the heat of that reaction, as far as this thin cell and short search let it go", "the search could add or remove atoms at the chemical potentials given, as if from a reservoir, and the interface energy includes what that gained; had the two crystals been their only source, with pure elements left over, the same cells would give 0.65 J/m², or less if those elements reacted in turn"]}, "run_times": ["structure search with the learned potential PET-MAD (165 atoms): 933 s on 16 vCPUs (AMD EPYC).", "r²SCAN relaxation in our DFT code (165 atoms): 807 s on 16 vCPUs (Intel Xeon).", "r²SCAN single point in our DFT code (165 atoms): 1,300 s on 16 vCPUs (AMD EPYC)."]}